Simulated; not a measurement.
{"formula": "Ag2AuIn", "space_group": "I4/mmm", "property": "electric field gradients and quadrupole couplings", "method": {"name": "r²SCAN", "program": "dft", "known_error": "These runs use's own PAW data, which differ from the ground state's."}, "notes": ["The gradients are for atoms at rest. Vzz is the tensor's principal value of largest size. A coupling is the size of eQVzz/h, for the isotope's tabulated quadrupole moment Q (Stone, IAEA, INDC(NDS)-0833, 2021).", "Spin–orbit coupling is left out, which can move the gradients at and beside Au and In. In our tests it moved some heavy elements' by next to nothing, and Bi's in Bi₂Se₃ by over half."], "caution": "Some of these results are doubtful; see the notes after them.", "values": {"sites": {"Ag": {"Vzz_1e21_V_per_m2": 0.2, "asymmetry": 0.23}, "Au": {"Vzz_1e21_V_per_m2": -10.3, "asymmetry": 0.02, "Vzz_axis": "along c", "isotope": "197Au", "quadrupole_coupling_size_MHz": 136, "highest_NQR_line_MHz": 67.9}, "In": {"Vzz_1e21_V_per_m2": 1.2, "asymmetry": 0.17, "isotope": "115In", "quadrupole_coupling_size_MHz": 22.5, "highest_NQR_line_MHz": 3.74}}}, "structure": {"cell": {"a": 4.088, "c": 8.792}, "sites": [["Ag", "4d", 0, 0.5, 0.25], ["Au", "2a", 0, 0, 0], ["In", "2b", 0, 0, 0.5]], "relaxed_in": "r²SCAN", "starting_structure": "a calculated one from the Alexandria database"}, "ground_state": {"method": "r²SCAN", "program": "dft", "energy_above_hull_meV_per_atom": 27, "magnetic_order": "none"}, "notes_on_the_results": {"notes": ["By Löwdin's projections in the DFT code, Au's d orbitals hold 9.72 electrons, and dxy + dx²−y² − (dxz + dyz)/2 − dz² is −0.06, with z along the axis of Vzz. These counts move charge from anions to cations, so they compare only between sites with like neighbours, and to about 0.03 electron. A positive imbalance makes Vzz more positive, but uneven p orbitals, which aren't counted, often outweigh it.", "The gradient at Au is less sure than the known error says. Those of linear gold(I) were 11 to 38% too small, and those of square-planar gold(III) up to 1.9 mm/s off, most of all where the measured one is near zero.", "At Ag and In, a coarser mesh of k-points may change the gradient by up to a quarter, or by 0.04 × 10²¹ V/m² where it is small.", "The remaining notes are on the crystal's structure and ground state.", "The crystal's relaxation began in space group Immm with 4 atoms in the primitive cell, and ended within 0.03 Å of the higher symmetry of space group I4/mmm."]}, "run_times": {"this_property": ["r²SCAN single point with electric field gradients (4 atoms, 16,000 k-points): 43 s on 16 vCPUs (Intel Xeon).", "r²SCAN single point with electric field gradients on a coarser k-mesh as a check (4 atoms, 5,488 k-points): 20 s on 4 vCPUs (Intel Xeon).", "r²SCAN single point (4 atoms, 3,072 k-points): 49 s on 16 vCPUs (AMD EPYC).", "Together these used 26 vCPU-minutes."]}}